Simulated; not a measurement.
{"material": "amorphous La₀.₇Si₀.₃O₁.₆₅ on GaN", "family": "amorphous insulators on GaN and silicon carbide", "design": {"channel": "GaN", "host": "La", "guest": "Si", "share": 0.3, "nitrogen": 0}, "what": "one cell of amorphous La₀.₇Si₀.₃O₁.₆₅", "formula": "La26O61Si11", "method": "Quenched from the melt with the learned potential PET-MAD, which also gave the vibrations, and relaxed with its cell in r²SCAN (our DFT code). The gap with vibrations is from one snapshot, so its difference from the gap at rest is noisy. A gap is at Γ. It passes over one filled level for every 20 anions, and up to as many empty ones that are spread over fewer than ten atoms. The optical permittivity is from r²SCAN in VASP.", "check_against_measurements": {"summary": "Barriers for holes were compared with 18 photoemission values from three groups, mostly of simple oxides on GaN. A change of insulator within one group's values was 0.63 eV off, against 1.03 eV for predicting no change, but among the metal oxides alone it was hardly better than predicting no change. Barriers for electrons failed the same check (1.6 eV off, no better than no change), and oxynitrides, the interface's own dipole and the other properties are unchecked.", "properties": {"barrier for holes": {"bar": "missed, with an error in a change of 0.63 eV, where 0.5 was allowed and predicting no change gives 1.03", "least_change_taken_as_resolved": "0.65 eV"}}, "failed": {"barrier for electrons": "an error in a change of 1.63 eV, against a bar of 0.50 and 1.60 for predicting no change"}}, "known_limit": "Against 12 measured cases on GaN and SiC, ten of this method's conduction edges were within about 0.8 eV, as often high as low. MgO's was about 3 eV too low, and that of an oxide of Al and Ti 1.5 eV too high. So a change in the barrier for electrons between insulators was no better than predicting none.", "caveats": ["By our own rule, a cell is partly crystallised if its cations' strongest Bragg peak is over half a perfect crystal's. Glassy ones have 0.15 to 0.4 of it, and some lie between.", "The hybrid's gaps of these glasses can miss those of real films by about 2 eV either way. Silica's is 9.9 eV against a measured 8.9 (Afanas'ev and Stesmans, 2000), and MgO's barriers on GaN are 2.3 eV for holes and 0.1 for electrons, against a measured 1.2 and 2.8 (Supardan and colleagues, 2019)."], "quench_ps": 14.7, "partly_crystallised": false, "density_g_cm3": 5.405, "optical_permittivity_zz": 3.557, "gap_ev": {"r2scan": 4.195, "hse06": 5.232, "dielectric_dependent_pbe0": 6.251, "dielectric_dependent_pbe0_with_vibrations": 5.889}, "cations": {"La": {"anions_around": 7.077, "median_bond_angstrom": 2.522}, "Si": {"anions_around": 4.0, "median_bond_angstrom": 1.63}}, "largest_force_left_ev_angstrom": 0.052, "structure_from_learned_potential": {"lattice_angstrom": [[11.454, 0.0, 0.0], [0.0, 11.454, 0.0], [0.0, 0.0, 11.454]], "sites_fractional": [["O", 0.7731, 0.0956, 0.1811], ["Si", 0.1969, 0.6934, 0.6554], ["O", 0.7775, 0.7908, 0.5288], ["O", 0.7917, 0.3529, 0.3601], ["La", 0.5997, 0.2812, 0.4595], ["Si", 0.03, 0.091, 0.4577], ["O", 0.962, 0.7951, 0.3025], ["La", 0.3985, 0.5507, 0.3758], ["O", 0.392, 0.6076, 0.1579], ["O", 0.1553, 0.9424, 0.1888], ["La", 0.6163, 0.4585, 0.1208], ["O", 0.0447, 0.1397, 0.0892], ["O", 0.9316, 0.5437, 0.3866], ["O", 0.1404, 0.9966, 0.4533], ["O", 0.2399, 0.3121, 0.9659], ["La", 0.1602, 0.7708, 0.2846], ["La", 0.9153, 0.2606, 0.2067], ["La", 0.1609, 0.1308, 0.9112], ["O", 0.5269, 0.2529, 0.0638], ["La", 0.2908, 0.1865, 0.6078], ["O", 0.0999, 0.3299, 0.2569], ["O", 0.9974, 0.4358, 0.0351], ["Si", 0.4536, 0.1893, 0.1639], ["La", 0.1855, 0.1297, 0.2389], ["O", 0.8863, 0.0893, 0.7996], ["O", 0.3255, 0.4635, 0.753], ["O", 0.5528, 0.7506, 0.8099], ["O", 0.3469, 0.1266, 0.8014], ["O", 0.8295, 0.941, 0.9625], ["Si", 0.8677, 0.4213, 0.9744], ["Si", 0.797, 0.4926, 0.3827], ["O", 0.6317, 0.2611, 0.8459], ["La", 0.2207, 0.439, 0.1252], ["O", 0.5547, 0.8932, 0.5792], ["O", 0.3052, 0.9776, 0.6126], ["O", 0.0692, 0.7397, 0.0897], ["O", 0.7397, 0.2829, 0.6114], ["O", 0.541, 0.9677, 0.992], ["O", 0.7585, 0.6257, 0.7382], ["Si", 0.4842, 0.7158, 0.1745], ["La", 0.9352, 0.6124, 0.1598], ["La", 0.6091, 0.6991, 0.6159], ["La", 0.1081, 0.4392, 0.4475], ["O", 0.3121, 0.3917, 0.5221], ["O", 0.1359, 0.8137, 0.5961], ["O", 0.4704, 0.5493, 0.5815], ["Si", 0.4183, 0.944, 0.0545], ["O", 0.528, 0.7119, 0.3104], ["La", 0.9529, 0.9364, 0.1398], ["La", 0.9121, 0.6559, 0.6184], ["O", 0.9863, 0.0947, 0.3243], ["O", 0.8162, 0.7655, 0.1209], ["O", 0.6983, 0.098, 0.4159], ["O", 0.5306, 0.4217, 0.3084], ["O", 0.2991, 0.8399, 0.4306], ["O", 0.2129, 0.606, 0.5482], ["O", 0.1987, 0.5583, 0.2976], ["La", 0.4585, 0.9409, 0.7727], ["La", 0.7287, 0.7501, 0.9287], ["O", 0.4193, 0.8446, 0.1591], ["O", 0.0952, 0.2142, 0.4933], ["O", 0.6431, 0.0118, 0.7775], ["La", 0.9355, 0.2521, 0.6621], ["O", 0.3244, 0.9009, 0.9567], ["O", 0.8008, 0.5466, 0.9938], ["Si", 0.2208, 0.9049, 0.5294], ["O", 0.9365, 0.0631, 0.5555], ["La", 0.6853, 0.4175, 0.7457], ["Si", 0.3924, 0.4417, 0.6297], ["O", 0.3485, 0.2671, 0.2141], ["O", 0.303, 0.7349, 0.7402], ["O", 0.2208, 0.5744, 0.9567], ["O", 0.4381, 0.1436, 0.4786], ["O", 0.3785, 0.0699, 0.1179], ["Si", 0.9123, 0.958, 0.8463], ["O", 0.7497, 0.5558, 0.2602], ["La", 0.4725, 0.9595, 0.4154], ["O", 0.0911, 0.6537, 0.7462], ["La", 0.6997, 0.1147, 0.9489], ["O", 0.8837, 0.3836, 0.8396], ["O", 0.874, 0.8545, 0.7576], ["O", 0.5373, 0.4773, 0.9219], ["O", 0.4827, 0.3345, 0.6586], ["O", 0.6412, 0.9295, 0.2803], ["La", 0.7521, 0.9861, 0.6151], ["La", 0.4348, 0.2962, 0.8748], ["Si", 0.6779, 0.0654, 0.2794], ["La", 0.1564, 0.7718, 0.919], ["O", 0.789, 0.3296, 0.0512], ["La", 0.4165, 0.6263, 0.9003], ["O", 0.046, 0.9461, 0.8957], ["O", 0.5504, 0.1375, 0.2571], ["O", 0.1241, 0.2464, 0.7536], ["O", 0.0016, 0.4498, 0.6261], ["La", 0.7514, 0.7639, 0.3246], ["O", 0.7281, 0.5434, 0.4955], ["La", 0.12, 0.447, 0.8202], ["O", 0.5772, 0.6895, 0.0715]]}, "structure_after_r2scan": {"lattice_angstrom": [[11.758, -0.099, 0.062], [-0.099, 11.277, -0.18], [0.062, -0.18, 11.35]], "sites_fractional": [["O", 0.778, 0.0899, 0.1813], ["Si", 0.1809, 0.7126, 0.687], ["O", 0.7748, 0.7839, 0.5146], ["O", 0.7983, 0.3532, 0.353], ["La", 0.6152, 0.2801, 0.463], ["Si", 0.0413, 0.0894, 0.4457], ["O", 0.9487, 0.8006, 0.2904], ["La", 0.4044, 0.5412, 0.3677], ["O", 0.4027, 0.5886, 0.147], ["O", 0.1438, 0.9175, 0.1529], ["La", 0.6172, 0.4574, 0.1203], ["O", 0.0306, 0.1381, 0.0715], ["O", 0.9323, 0.5463, 0.3942], ["O", 0.1456, 0.9898, 0.4466], ["O", 0.244, 0.2654, 0.0185], ["La", 0.1416, 0.7745, 0.2936], ["La", 0.9179, 0.2621, 0.2019], ["La", 0.1474, 0.1274, 0.8937], ["O", 0.5101, 0.2638, 0.0807], ["La", 0.2988, 0.1922, 0.5958], ["O", 0.0983, 0.3368, 0.2531], ["O", 0.9851, 0.4283, 0.0419], ["Si", 0.4576, 0.1971, 0.1923], ["La", 0.1897, 0.1461, 0.1989], ["O", 0.9219, 0.0858, 0.796], ["O", 0.3378, 0.4553, 0.7556], ["O", 0.5471, 0.7547, 0.8046], ["O", 0.3462, 0.1403, 0.7851], ["O", 0.8232, 0.9453, 0.9501], ["Si", 0.8633, 0.4111, 0.9735], ["Si", 0.8, 0.494, 0.39], ["O", 0.607, 0.251, 0.851], ["La", 0.2001, 0.4673, 0.1222], ["O", 0.5573, 0.8879, 0.5716], ["O", 0.3117, 0.9777, 0.6036], ["O", 0.1041, 0.6662, 0.1181], ["O", 0.7454, 0.2573, 0.6204], ["O", 0.5322, 0.9787, 0.9855], ["O", 0.7541, 0.6255, 0.7428], ["Si", 0.481, 0.7108, 0.1647], ["La", 0.9213, 0.6109, 0.1594], ["La", 0.6126, 0.6943, 0.6117], ["La", 0.1098, 0.4403, 0.45], ["O", 0.3143, 0.3977, 0.5228], ["O", 0.1383, 0.8156, 0.5954], ["O", 0.4471, 0.5797, 0.5802], ["Si", 0.4148, 0.9548, 0.0543], ["O", 0.5148, 0.7226, 0.3034], ["La", 0.945, 0.9484, 0.1309], ["La", 0.9077, 0.6598, 0.6238], ["O", 0.0067, 0.0947, 0.3087], ["O", 0.8212, 0.7673, 0.1046], ["O", 0.7046, 0.0763, 0.4137], ["O", 0.5452, 0.4226, 0.3098], ["O", 0.2979, 0.8301, 0.4237], ["O", 0.19, 0.5911, 0.61], ["O", 0.2107, 0.5619, 0.3185], ["La", 0.4615, 0.9506, 0.7656], ["La", 0.7233, 0.7477, 0.922], ["O", 0.4055, 0.8241, 0.1195], ["O", 0.1033, 0.2149, 0.4901], ["O", 0.6505, 0.0093, 0.7729], ["La", 0.9399, 0.2482, 0.6591], ["O", 0.3121, 0.9509, 0.9601], ["O", 0.7954, 0.5368, 0.9918], ["Si", 0.2255, 0.902, 0.5241], ["O", 0.9408, 0.0615, 0.5362], ["La", 0.6848, 0.4067, 0.7547], ["Si", 0.3985, 0.4538, 0.6259], ["O", 0.355, 0.2593, 0.2616], ["O", 0.2868, 0.7591, 0.7676], ["O", 0.2327, 0.5667, 0.9443], ["O", 0.4581, 0.1409, 0.491], ["O", 0.3974, 0.061, 0.1579], ["Si", 0.9165, 0.9508, 0.8413], ["O", 0.7482, 0.5661, 0.2759], ["La", 0.4708, 0.9553, 0.4142], ["O", 0.0731, 0.6872, 0.7781], ["La", 0.6932, 0.1142, 0.9495], ["O", 0.877, 0.3693, 0.8377], ["O", 0.8734, 0.8539, 0.7427], ["O", 0.5414, 0.4783, 0.9162], ["O", 0.5054, 0.3644, 0.6381], ["O", 0.6208, 0.9339, 0.2539], ["La", 0.7563, 0.9883, 0.6063], ["La", 0.4221, 0.2972, 0.8922], ["Si", 0.6771, 0.0642, 0.2746], ["La", 0.1715, 0.7848, 0.9637], ["O", 0.7832, 0.3184, 0.0491], ["La", 0.4194, 0.6241, 0.893], ["O", 0.0378, 0.9244, 0.9063], ["O", 0.5715, 0.1601, 0.266], ["O", 0.1296, 0.2636, 0.7503], ["O", 0.9927, 0.4534, 0.6262], ["La", 0.7401, 0.7793, 0.3116], ["O", 0.7297, 0.5208, 0.5115], ["La", 0.1272, 0.4692, 0.7875], ["O", 0.5862, 0.6875, 0.0748]]}, "run_times": ["r²SCAN and HSE06 on the channel's crystal in our DFT code (4 atoms): 11 s on 16 vCPUs (Intel Xeon).", "melt, quench and vibrations of the glass with PET-MAD, 6 runs (98 atoms): 1,743 to 2,119 s each on 4 vCPUs (AMD EPYC).", "r²SCAN relaxation of the glass in our DFT code, 6 runs (98 atoms): 202 to 848 s each on 16 vCPUs (AMD EPYC, Intel Xeon).", "levels of the glass in our DFT code, once with HSE06 and twice with dielectric-dependent PBE0, 6 runs (98 atoms): 207 to 514 s each on 16 vCPUs (AMD EPYC).", "melt and quench of the insulator on the channel with PET-MAD, 10 runs (283 atoms): 1,240 to 1,668 s each on 16 vCPUs (AMD EPYC).", "r²SCAN relaxation of the stack in our DFT code, 10 runs (373 atoms): 466 to 1,004 s each on 16 vCPUs (AMD EPYC, Intel Xeon)."]}